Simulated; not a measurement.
{"formula": "WRhPt2", "space_group": "I-4m2", "property": "relaxed structure and formation energy", "method": {"name": "r²SCAN", "program": "our DFT code", "known_error": "On alloys and other crystals with few anions or none in our tests, it missed measured formation enthalpies by 0.05 eV per atom and volumes by 1.5% on average. Its competing phases and elements may have used any of our builds. Put on one zero, their energies agreed within 0.13 meV per atom in nine of ten, but about one magnetic run in fifty ended in another state."}, "notes": ["A learned potential took the relaxation's first steps, and DFT finished it. No distortion of lower symmetry was looked for, except any that an order of spins or orbitals brings, so the crystal may be unstable against one.", "The values with spin–orbit coupling rest on a further run, with no atom moved. All the others leave it out. In our tests on six compounds, our DFT code and VASP differed by 0.01 eV per atom on average in the coupling's effect on the formation energy.", "The hull is built from a list of measured and predicted phases of these elements, in the same method. Most of those were relaxed by a learned potential and then loosely by DFT, which in a few left the potential's cell as it was.", "In our tests the cohesive energies of 22 transition metals missed by 0.4 eV per atom on average, and a compound carries its elements' errors in proportion.", "The states at the Fermi level are averaged over about 0.1 eV.", "A label such as Pt1 counts that element's sites, in the structure's order.", "The formation energy is relative to bcc W, fcc Rh and fcc Pt."], "values": {"formation_energy_eV_per_atom": -0.273, "energy_above_hull_meV_per_atom": 27, "cohesive_energy_eV_per_atom": 6.47, "band_gap_eV": 0.0, "states_at_fermi_level_per_eV_per_atom": 0.68, "unenhanced_sommerfeld_coefficient_mJ_per_K2_per_mol_of_atoms": 1.6, "density_g_per_cm3": 18.95, "volume_Å3_per_atom": 14.83, "magnetic_order": "none", "formation_energy_with_spin_orbit_eV_per_atom": -0.261, "band_gap_with_spin_orbit_eV": 0.0, "states_at_fermi_level_with_spin_orbit_per_eV_per_atom": 0.68, "dimensions_of_bonding": 3, "is_polar": false, "nearest_neighbours_Å": {"Rh–Pt": 2.76, "W–Pt": 2.76}, "neighbours": {"W": "8 Pt at 2.76 Å and 4 Rh at 2.76 Å [cuboctahedron]", "Rh": "8 Pt at 2.76 Å and 4 W at 2.76 Å [cuboctahedron]", "Pt1": "4 W at 2.76 Å, 4 Rh at 2.76 Å and 4 Pt at 2.76 Å [cuboctahedron]", "Pt2": "4 Rh at 2.76 Å, 4 W at 2.76 Å and 4 Pt at 2.76 Å [cuboctahedron]"}, "shortest_distances_of_other_pairs_Å": {"W–W": 3.9, "Rh–Rh": 3.9}, "lowest_mixture_of_other_formulas": [{"formula": "WPt2", "space_group": "Immm", "share_of_atoms": 0.469, "formation_energy_eV_per_atom": -0.348, "structure_is_from": "the Materials Project"}, {"formula": "WRh2Pt6", "space_group": "P4_2/mnm", "share_of_atoms": 0.281, "formation_energy_eV_per_atom": -0.237, "structure_is_by_analogy": true}, {"formula": "WRh3", "space_group": "P6_3/mmc", "share_of_atoms": 0.25, "formation_energy_eV_per_atom": -0.28, "structure_is_from": "the Materials Project"}], "energy_above_that_mixture_meV_per_atom": 27}, "structure": {"cell": {"a": 3.898, "c": 7.808}, "sites": [["W", "2a", 0, 0, 0], ["Rh", "2c", 0, 0.5, 0.25], ["Pt", "2b", 0, 0, 0.5], ["Pt", "2d", 0, 0.5, 0.75]], "relaxed_in": "r²SCAN", "before_relaxation": {"source": "a calculated one from the Alexandria database", "space_group": "I-4m2", "cell": {"a": 3.93, "c": 7.871}, "sites": [["W", "2a", 0, 0, 0], ["Rh", "2c", 0, 0.5, 0.25], ["Pt", "2b", 0, 0, 0.5], ["Pt", "2d", 0, 0.5, 0.75]]}}, "notes_on_the_results": {"notes": ["Another structure of this formula, one from Alexandria in space group Pmmn, lies 27 meV per atom below the crystal. That structure has a formation energy of −0.300 eV per atom and 14.8 Å³ per atom, and is listed with 8 atoms in its primitive cell. On its own mesh of k-points, that structure's gap is zero in r²SCAN.", "No lower state came from starting with parallel or opposed spins."]}, "run_times": {"relaxation_and_ground_state": ["The learned potential PET-MAD, first guess at the structure, which DFT may not use (4 atoms): 15 s on 4 vCPUs (AMD EPYC).", "Our DFT code, r²SCAN single point, 8 runs: from 8 s (4 atoms, 147 k-points, spin-polarised) to 46 s (8 atoms, 300 k-points, spin-polarised, light settings) on 4 vCPUs (Intel Xeon), summing to 2.7 min.", "Our DFT code, r²SCAN relaxation (4 atoms, 600 k-points, 6 steps): 16 s on 4 vCPUs (Intel Xeon).", "Our DFT code, r²SCAN relaxation (4 atoms, 3,456 k-points, 5 steps): 8 s on 16 vCPUs (AMD EPYC).", "Our DFT code, r²SCAN single point with band energies (4 atoms, 800 k-points, bands at 301 k-points): 19 s on 4 vCPUs (Intel Xeon).", "Our DFT code, r²SCAN single point with density of states (4 atoms, 15×15×15 k-mesh): 28 s on 4 vCPUs (Intel Xeon).", "Our DFT code, r²SCAN+SOC single point with density of states (4 atoms, 15×15×15 k-mesh): 18 s on 16 vCPUs (AMD EPYC).", "Together these used 23 vCPU-minutes."]}}